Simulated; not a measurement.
{"formula": "Sr2YBiO6", "space_group": "Pn-3", "property": "orbital make-up of the electronic states", "method": {"name": "r²SCAN, with Löwdin's projections of the states", "program": "our DFT code", "known_error": "In our tests on 61 crystals, our DFT code and VASP agreed within 0.05 eV on a centre and 1 point on a share nine times in ten, but another choice of orbitals often changes a share by 10 to 60% of itself, and typically moves a centre by 0.1 eV, or by 0.3 for an early metal's d and 0.7 for a metal's p."}, "notes": ["Our DFT code projects the states on free atoms' orbitals, made orthogonal by Löwdin's method, and our own script averages over energy, so counts and shares are approximate.", "A shell's centre is the mean energy of the middle 80% of its filled states, over all its element's atoms, and its marks are the means around their 10% and 90% points. Its count includes its share of the bonds, so a formally empty shell has one too.", "What a shell has below the lowest energy that is counted, as in the 2s bands of N, O and F, is left out, so its count can be short.", "Energies are from the valence-band top, and states are counted down to −12 eV, or −17 for Bi 6s. A shell may have gaps between its marks, so its centre is a mean and needn't be a level. Weight in a distant band can pull a mark far out, and the centre too.", "The shares of the highest filled and the lowest empty state are means over any states that are degenerate with them. Those within 0.3 eV can differ, since a flatter band nearby can outweigh that state.", "The rest of the states lies in shells that aren't named, such as most elements' outer s, or in no orbital, as between the atoms. Most metals' empty p shells aren't projected on, so their neighbours' counts and shares take in part of that weight.", "The empty d shell of Sr is projected on for the shares, and not for the counts.", "The d shells of Sr and Y are wide enough to take in part of the neighbours' states, so their weight in the filled states can be too high.", "These states are calculated without spin–orbit coupling, which would split Bi 6p.", "The remaining notes are on the crystal's structure and ground state.", "The gap in r²SCAN is typically 20 to 30% too narrow, by our tests."], "values": {"filled_shells": {"Y 4d": {"electrons_per_atom": 1.3, "centre_eV": -2.03, "lower_mark_eV": -3.7, "upper_mark_eV": -0.9}, "Bi 6s": {"electrons_per_atom": 0.9, "centre_eV": -8.04, "lower_mark_eV": -8.8, "upper_mark_eV": -7.9}, "Bi 6p": {"electrons_per_atom": 1.1, "centre_eV": -3.5, "lower_mark_eV": -3.8, "upper_mark_eV": -2.9}, "O 2p": {"electrons_per_atom": 5.1, "centre_eV": -1.35, "lower_mark_eV": -3.5, "upper_mark_eV": -0.3}}, "shares_within_0.3_eV_of_the_valence_band_top_percent": {"O 2p": 96, "Sr 4d": 2, "the rest": 2}, "shares_within_0.3_eV_of_the_conduction_band_bottom_percent": {"O 2p": 43, "Bi 6s": 31, "Y 4d": 13, "Sr 4d": 2, "the rest": 11}, "shares_of_the_highest_filled_state_percent": {"O 2p": 96, "Y 4d": 1, "the rest": 2}, "shares_of_the_lowest_empty_state_percent": {"O 2p": 40, "Bi 6s": 32, "Y 4d": 17, "Sr 4d": 1, "the rest": 8}}, "structure": {"origin_choice": 2, "cell": {"a": 8.437}, "sites": [["Sr", "2a", 0.25, 0.25, 0.25], ["Sr", "6d", 0.25, 0.75, 0.75], ["Y", "4b", 0, 0, 0], ["Bi", "4c", 0.5, 0.5, 0.5], ["O", "24h", 0.0342, 0.5412, 0.7579]], "relaxed_in": "r²SCAN", "starting_structure": "a calculated one from the Materials Project"}, "ground_state": {"method": "r²SCAN", "program": "our DFT code", "energy_above_hull_meV_per_atom": 32, "magnetic_order": "none"}, "notes_on_the_results": {"notes": ["The remaining notes are on the crystal's structure and ground state.", "The crystal lies 32 meV per atom above another structure of this formula, one built by analogy with a form of Sr₂DyBiO₆, in space group P2_1/c."]}, "run_times": {"this_property": ["Our DFT code, r²SCAN single point with density of states, 2 runs (40 atoms, 3×3×3 k-mesh, 7×7×7 k-mesh for the density of states): 33 to 44 s each on 16 vCPUs (Intel Xeon).", "Of these, the runs added for the analysis of the shells (methods run: r²SCAN) used 12 vCPU-minutes.", "Of these, the runs added for the analysis of the band edges (methods run: r²SCAN) used 8.8 vCPU-minutes.", "A calculation may also rest on runs that weren't added for it."]}}